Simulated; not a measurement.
{"formula": "Zr5Ti5Ge6", "space_group": "Amm2", "property": "optical response and colour of a metal", "method": {"name": "r²SCAN", "program": "dft", "known_error": "In our tests on 21 metals, its reflectance near 633 nm missed the measured one by 4 percentage points in the median, but by 19 to 28 in copper, TiN and AuAl₂, and in an earlier test by 38 in VN."}, "notes": ["The spectrum is that of independent particles, without local fields or spin–orbit coupling. The free electrons' damping isn't calculated, but taken as 0.1 eV. The transitions between bands are smeared by 0.1 eV, and their lifetimes, which would smooth peaks and dips, are left out.", "A reflectance is a flat surface's at normal incidence, and the colour is that of its mirror reflection in daylight. They and ε are means over polarisations. The film is free-standing and has that mean ε, and the sunlight is AM1.5G. The sphere is far smaller than the wavelength, and a value for a range is a mean over photon energy.", "The lowest plasmon is taken as the first energy at which ε₁ rises through zero with an ε₂ under 2, or under 5 if that zero is sharp. The strongest peak of energy loss can lie far higher. Over 8 eV ε₁ often grazes zero, so the plasmon can be many eV wide, and another zero could have counted. Its energy hasn't been tested against measurement."], "values": {"unscreened_plasma_energy_of_free_electrons_eV": 2.48, "least_unscreened_plasma_energy_over_polarisations_eV": 2.14, "polarisation_of_plasmon_and_onset": "along a", "lowest_plasmon_eV": 17.85, "interband_onset_eV": null, "reflectance_percent": {"450 nm": 47, "550 nm": 53, "633 nm": 53, "650 nm": 53}, "permittivity_at_633_nm": {"ε1": 7.6, "ε2": 25}, "interband_ε2": {"0.5 eV": 49, "0.75 eV": 32, "1 eV": 25, "1.25 eV": 20, "1.5 eV": 21, "2 eV": 25, "3 eV": 13, "5 eV": 11}, "colour_CIELAB": {"L*": 78, "a*": -2, "b*": 5, "C*": 5}, "sunlight_absorbed_by_an_opaque_piece_percent": 48, "daylight_through_a_10_nm_film_percent": 20, "width_of_hyperbolic_range_eV": 0.0, "absorption_of_a_small_sphere_in_water_um2_per_um3": {"400 to 700 nm": 14, "700 to 1350 nm": 4.7}, "mean_interband_ε2_from_800_to_2500_nm": 28}, "structure": {"cell": {"a": 5.36, "b": 13.459, "c": 7.891}, "sites": [["Zr", "2a", 0, 0, 0], ["Zr", "4d", 0, 0.1232, 0.3801], ["Zr", "4e", 0.5, 0.1247, 0.131], ["Ti", "2b", 0.5, 0, 0.5186], ["Ti", "8f", 0.2504, 0.1673, 0.7563], ["Ge", "2a", 0, 0, 0.6513], ["Ge", "2b", 0.5, 0, 0.8555], ["Ge", "4d", 0, 0.1988, 0.0576], ["Ge", "4e", 0.5, 0.1936, 0.456]], "relaxed_in": "r²SCAN", "starting_structure": "a calculated one from the Alexandria database"}, "ground_state": {"method": "r²SCAN", "program": "dft", "energy_above_hull_meV_per_atom": 12, "magnetic_order": "none"}, "notes_on_the_results": {"notes": ["The free electrons' plasma energy is 2.48 eV (3.0 along a, 2.1 along b and 2.2 along c). The plasmon is given for light polarised along a, where the crystal conducts best. That polarisation's ε₁ first rises through zero at 0.98 eV, but with an ε₂ of 23 that is too damped to count as a plasmon. The lowest zero that is sharp, or has little loss, is the plasmon at 17.85 eV.", "Up to 8 eV, the mean ε₂ of the transitions between bands has a local peak of 25 at 2.0 eV. For light polarised along a, the ε₂ of the transitions between bands is already over 1 at 0.3 eV, the lowest energy that is looked at, so no onset is given. A clear window, in which it stays under 1 just above the plasmon, is looked for only where the plasmon lies under 5 eV.", "At 633 nm, depending on the polarisation, it reflects 58% along a, 52% along b and 50% along c, a contrast of 8 points.", "The absorption of a small sphere of it in water has no strong, clear peak between 0.5 and 5 eV, but rises to 39 μm² per μm³ by 5 eV. The sphere's plasmon needs ε₁ near −3.5 and a small ε₂.", "From 2.30 eV to 3.29 eV, ε₁ is negative for one polarisation and positive for another, and that is the widest of several such stretches. But to count as hyperbolic it has to be larger in size than ε₂ in both, and no such range is 0.05 eV wide. Within that stretch it comes nearest at 2.41 eV, where ε is −4.6 + 24i along a, 1.9 + 18i along b and 3.2 + 17i along c."]}, "run_times": {"this_property": ["r²SCAN single point with independent-particle optics (16 atoms, 252 k-points, 63-point k-mesh for the optics, 238 bands, k·p interpolation between the k-points): 60 s on 16 vCPUs (AMD EPYC)."]}}